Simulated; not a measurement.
{"formula": "La2AgMnSe5", "space_group": "Cmcm", "property": "Bader charges", "method": {"name": "r²SCAN, with Bader's analysis of the density", "program": "our DFT code", "known_error": "In our tests on over 100 crystals, our DFT code's and VASP's mean charges of an element differed by 0.01 e in the median, and by about 0.3 e at most, in perchlorates, where our DFT code's match a calculation with all the electrons."}, "notes": ["Sites are numbered by element in the order of the structure's list, and are given only where an element's atoms differ by 0.05 e or more.", "A Bader charge is not an oxidation state: in a salt it's usually smaller, and in an alloy it also counts how the atoms share the space.", "Our own script averages the atoms' charges, and gives any maximum of the density on a bond between two like atoms of a non-metal or metalloid to those atoms.", "Electrons between the atoms, as in an electride, count as an atom's unless the density has a maximum there.", "The remaining notes are on the crystal's structure and ground state.", "Without a U, r²SCAN can turn an insulating sulfide or selenide with moments into a metal, as r²SCAN did GaV₄S₈ in our tests, though most such metals had no gap in HSE06 either.", "r²SCAN can give a metal moments that are too large, or that the real one lacks, and can choose the wrong order."], "structure": {"cell": {"a": 4.192, "b": 18.726, "c": 11.147}, "sites": [["Ag", "4c", 0, 0.0023, 0.25], ["La", "8f", 0, 0.3772, 0.0303], ["Mn", "4c", 0, 0.7173, 0.25], ["Se", "4a", 0, 0, 0], ["Se", "4c", 0, 0.5843, 0.25], ["Se", "4c", 0, 0.8591, 0.25], ["Se", "8f", 0, 0.2164, 0.0982]], "relaxed_in": "r²SCAN", "starting_structure": "a calculated one from the Alexandria database"}, "values": {"mean_charges_e": {"Ag": 0.3, "La": 1.85, "Mn": 1.15, "Se": -1.03}, "charges_of_unlike_sites_e": {"Se1": -1.07, "Se2": -0.88, "Se3": -1.15, "Se4": -1.03}, "mean_basin_volumes_Å3": {"Ag": 20.0, "La": 21.9, "Mn": 11.9, "Se": 28.6}}, "ground_state": {"method": "r²SCAN", "program": "our DFT code", "energy_above_hull_meV_per_atom": 75, "magnetic_order": "ferromagnetic"}, "run_times": {"this_property": ["Our DFT code, r²SCAN single point with Bader charges (18 atoms, 240 k-points, spin-polarised): 74 s on 16 vCPUs (AMD EPYC)."]}}